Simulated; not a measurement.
{"material": "amorphous Al₅₁Si₄₉ oxynitride with 22% N", "nominal_atomic_percent": {"Al": 19.83, "N": 13.45, "O": 47.67, "Si": 19.05}, "how_its_cells_were_made": "The learned potential PET-MAD-S 1.6 cooled 6 melts of about 100 atoms (starting temperature 3700 to 4400 K) at 81 to 98 K/ps, with its pressure corrected to DFT's, to 45% of their starting temperature, and then to 300 K in a few ps. VASP, in r²SCAN+rVV10 without spin, then relaxed each glass's atoms and volume at 0 K. Springs kept the hot anions from pairing. So fast a quench leaves more disorder than a real glass has, and the composition may really crystallise or unmix.", "cell": "Number 4 of 6. One cell's values scatter about the glass's.", "atoms_in_the_cell": {"Al": 21, "N": 13, "O": 48, "Si": 18}, "structure": {"method": "A learned potential's quench, last relaxed in r²SCAN+rVV10 by our DFT code.", "cubic_cell_side_angstrom": 10.496, "positions_angstrom": {"Al": [[6.97, 0.69, 7.33], [4.58, 1.64, 8.83], [6.16, 8.36, 8.63], [9.38, 6.56, 1.6], [7.62, 0.34, 9.87], [9.81, 10.17, 7.43], [1.31, 2.48, 5.36], [7.51, 0.08, 2.66], [3.09, 3.88, 8.24], [4.25, 8.52, 3.17], [6.29, 9.48, 5.37], [0.15, 4.4, 2.79], [1.11, 7.47, 3.46], [6.08, 6.08, 1.65], [9.18, 8.66, 4.6], [4.17, 1.6, 5.61], [0.34, 3.39, 8.21], [0.1, 1.62, 2.57], [1.56, 9.18, 8.87], [7.86, 6.01, 9.81], [1.1, 4.45, 0.03]], "N": [[4.48, 2.66, 7.25], [4.19, 10.09, 1.94], [8.52, 4.8, 5.64], [2.76, 6.68, 5.58], [4.8, 8.51, 4.87], [5.99, 0.82, 5.67], [1.15, 0.14, 2.04], [6.38, 1.43, 3.01], [2.39, 1.1, 5.89], [10.07, 8.14, 2.62], [6.59, 5.52, 3.39], [6.15, 6.67, 9.55], [5.82, 3.41, 5.1]], "O": [[7.38, 2.61, 7.1], [4.96, 4.84, 1.1], [7.72, 8.99, 9.47], [8.55, 0.57, 8.23], [8.21, 4.34, 10.37], [2.4, 3.92, 1.05], [1.46, 4.69, 8.85], [9.52, 7.02, 10.31], [2.15, 4.01, 5.67], [6.64, 9.35, 7.14], [2.51, 8.3, 2.64], [3.85, 4.87, 3.76], [9.66, 9.63, 0.34], [5.26, 7.8, 1.84], [9.4, 9.87, 5.83], [6.21, 4.79, 7.68], [5.07, 9.15, 9.85], [4.0, 3.12, 9.68], [1.88, 2.53, 8.06], [3.86, 1.64, 3.86], [0.2, 6.27, 6.75], [0.27, 5.39, 1.25], [6.17, 0.96, 8.96], [9.27, 0.34, 2.61], [2.01, 8.23, 7.5], [9.25, 5.47, 3.13], [0.63, 8.09, 5.03], [7.68, 6.54, 1.16], [2.12, 9.11, 0.05], [8.34, 7.18, 4.94], [3.79, 5.43, 8.33], [9.77, 3.02, 1.82], [8.24, 1.66, 0.29], [1.34, 5.64, 3.64], [10.23, 8.75, 8.51], [5.21, 5.88, 5.61], [7.51, 9.44, 4.0], [3.35, 0.41, 8.5], [8.29, 2.27, 4.81], [4.95, 7.44, 7.44], [6.82, 9.98, 1.11], [4.4, 2.19, 1.34], [10.31, 2.51, 6.42], [0.71, 2.83, 3.71], [0.91, 0.2, 8.07], [9.34, 4.17, 7.74], [8.39, 6.53, 8.09], [10.45, 3.04, 9.95]], "Si": [[9.02, 3.04, 0.3], [2.46, 9.67, 1.53], [5.39, 4.88, 4.36], [2.56, 5.22, 4.7], [5.92, 3.46, 6.84], [9.23, 8.48, 9.74], [8.07, 5.74, 4.26], [6.68, 1.99, 4.58], [4.73, 1.27, 2.6], [2.21, 1.02, 7.52], [3.97, 3.64, 0.76], [5.27, 5.97, 8.34], [4.38, 7.24, 5.89], [8.76, 3.18, 6.19], [5.39, 9.19, 0.89], [9.18, 5.67, 7.01], [10.22, 9.66, 1.86], [1.35, 7.35, 6.34]]}}, "density": {"method": "The volume that VASP's r²SCAN+rVV10 gave after the learned potential's quench.", "known_error": "It was 4% from the measured density (root mean square) in 45 oxide glasses and dense films.", "g_per_cm3": 2.9}, "thermal_conductivity": {"method": "Calculated by the harmonic theory of Allen and Feldman, in r²SCAN+rVV10 without spin, by our plane-wave PAW DFT code. That relaxed the cell's atoms again at its volume, to 0.003 eV/Å, and found its force constants by perturbation theory, at 500 eV and Γ. They were interpolated to 4×4×4 wavevectors, with the long-ranged forces of the Born charges. A mode's diffusivity sums its couplings to the others by the heat flux, and we gave that sum's delta function a Gaussian's standard deviation of 1.6 meV, which is four spacings of the lower half of the modes. The modes have Bose–Einstein statistics, and the structure is frozen at every temperature. Anharmonicity, the long free paths of sound waves, any electrons' heat and a film's interfaces are left out.", "known_error": "It usually reads low, and it failed its check on films. For about 55 bulk oxide glasses at room temperature, it gave a median 0.8 of the measured value, and 0.65 to 1.1 for eight in ten. About a quarter of those were measured as diffusivities, which we multiplied by our own heat capacities. For 19 oxide and nitride films the median was 0.8 too, but that range was 0.5 to 1.6, and it predicted the changes between one laboratory's films no better than assuming none. In–Zn and In–Ga–Zn oxides read 0.45 to 0.75, and no oxide of Hf or Zr could be checked. Other temperatures are nearly unchecked, and the cold values can be much lower still, as Si₃N₄'s was at 100 K.", "cautions": ["Some of these results are doubtful; see the notes after them."], "at_300_k_w_per_m_k": 1.26, "along_x_y_and_z_at_300_k_w_per_m_k": [1.33, 1.17, 1.27], "by_temperature_w_per_m_k": {"100 K": 0.503, "150 K": 0.78, "200 K": 0.989, "250 K": 1.14, "300 K": 1.26, "400 K": 1.41, "500 K": 1.49, "600 K": 1.55}, "notes_on_the_results": {"cautions": ["In this cell, halving or doubling the Gaussian changes the value at 100 K by 11%."]}}, "dielectric_response": {"method": "Perturbation theory in r²SCAN+rVV10 by our DFT code, on a shifted 2×2×2 mesh, with the ions' part from the harmonic modes at Γ. One soft mode can dominate that part in a cell.", "known_error": "These weren't themselves checked against measurements. In 356 oxide cells both constants were a median 2% above those of a method in VASP, whose static constant erred by about 25% against measured oxides. That one was 1.6 to 1.8 times too high for five of nine films with much La or Zr, and only 0.4 to 0.6 of the four highest measured constants, those of Nb₂O₅, SrTa₂O₆, LaLuO₃ and a bismuth borate.", "electronic_dielectric_constant": 2.9, "static_dielectric_constant": 7.22, "mean_born_charges_e": {"Al": 2.81, "N": -2.11, "O": -1.84, "Si": 3.15}}, "run_times": ["r²SCAN+rVV10 relaxation, perturbation theory with a field and Allen–Feldman sums in our DFT code (100 atoms): 378 s on 16 vCPUs (AMD EPYC)."]}